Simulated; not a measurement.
{"series": "Ions by the loss of H from Mo(iPrCp)₃₋ₙHₙ, in the gas", "what_changes": "the number of iPrCp ligands that H replaces, n", "about": "These values are gathered from the members' own records, and the series may have further members that aren't given here. A pair of members is compared in the methods that have both. The methods disagree on it if two put it in opposite orders, each by more than any stated margin, and it's otherwise too close to tell if one is within that margin. Signs are counted likewise. A percentage is null where the mean size is within the margin. Agreement between methods doesn't show that they're right.", "quantities": [{"quantity": "the threshold at 0 K of dissociative attachment, with the electron on what is lost, in eV", "methods_and_checks": ["A threshold is the least energy that an electron has to bring for the parts at rest, with no barrier or resonance calculated, and a negative one means that the step gives out energy. Single points in PySCF, in a triple-zeta basis with diffuse functions (quadruple zeta for CCSD(T)), on ωB97X-D3(BJ) structures, with a shared spin–orbit shift and, unless the value is vertical, zero-point energy. A member may never have been made. Each ion has the lowest form that any start reached. Other isomers weren't searched for, and may lie lower. Thresholds of attachment aren't checked against measurements."], "members": [{"member": "e⁻ + Mo(iPrCp)2H → Mo(iPrCp)2 + H⁻", "ωB97M-V": 1.86, "PBE0-D3(BJ)": 1.98, "r²SCAN-D4": 1.96, "B2GP-PLYP-D3(BJ)": 2.19}, {"member": "e⁻ + Mo(iPrCp)H2 → Mo(iPrCp)H + H⁻", "note": "The quintet of Mo(iPrCp)H lies too close to its triplet to be sure of its spin.", "ωB97M-V": 2.07, "PBE0-D3(BJ)": 2.15, "r²SCAN-D4": 2.15, "B2GP-PLYP-D3(BJ)": 2.14}, {"member": "e⁻ + MoH3 → MoH2 + H⁻", "ωB97M-V": 1.69, "PBE0-D3(BJ)": 1.75, "r²SCAN-D4": 1.76, "B2GP-PLYP-D3(BJ)": 1.86, "CCSD(T)": 1.69}], "agreement": {"margin": 0.05, "all methods": {"on_each_member's_sign": {"agree": 3, "disagree": 0}, "on_each_pair's_order": {"agree": 2, "disagree": 0, "too_close_to_tell": 1}}, "PBE0-D3(BJ) against ωB97M-V": {"on_each_member's_sign": {"agree": 3, "disagree": 0}, "on_each_pair's_order": {"agree": 3, "disagree": 0}, "mean_difference": 0.0867, "mean_absolute_difference_as_percent_of_the_mean_size": 4.6, "mean_absolute_difference_in_changes_between_members_as_percent_of_their_mean_size": 15.8}, "r²SCAN-D4 against ωB97M-V": {"on_each_member's_sign": {"agree": 3, "disagree": 0}, "on_each_pair's_order": {"agree": 3, "disagree": 0}, "mean_difference": 0.0833, "mean_absolute_difference_as_percent_of_the_mean_size": 4.4, "mean_absolute_difference_in_changes_between_members_as_percent_of_their_mean_size": 7.9}, "B2GP-PLYP-D3(BJ) against ωB97M-V": {"on_each_member's_sign": {"agree": 3, "disagree": 0}, "on_each_pair's_order": {"agree": 2, "disagree": 0, "too_close_to_tell": 1}, "mean_difference": 0.19, "mean_absolute_difference_as_percent_of_the_mean_size": 10.1, "mean_absolute_difference_in_changes_between_members_as_percent_of_their_mean_size": 68.4}}}, {"quantity": "the threshold at 0 K of dissociative ionisation, in eV", "methods_and_checks": ["A threshold is the least energy that an electron has to bring for the parts at rest, with no barrier or resonance calculated, and a negative one means that the step gives out energy. Single points in PySCF, in a triple-zeta basis with diffuse functions (quadruple zeta for CCSD(T)), on ωB97X-D3(BJ) structures, with a shared spin–orbit shift and, unless the value is vertical, zero-point energy. A member may never have been made. Each ion has the lowest form that any start reached. Other isomers weren't searched for, and may lie lower. The check that follows covers only the members that are marked as within it. On 16 measured thresholds of dissociative ionisation (of halomethanes, three hydrides and three carbonyls), ωB97M-V is off by a mean of 0.25 eV (2.1%), which passes the limit of 3% that was set beforehand, as do its trends."], "members": [{"member": "e⁻ + Mo(iPrCp)2H → Mo(iPrCp)2⁺ + H + 2 e⁻", "ωB97M-V": 8.24, "PBE0-D3(BJ)": 8.12, "r²SCAN-D4": 8.24, "B2GP-PLYP-D3(BJ)": 8.37}, {"member": "e⁻ + Mo(iPrCp)H2 → Mo(iPrCp)H⁺ + H + 2 e⁻", "note": "The doublet of Mo(iPrCp)H⁺ lies too close to its quartet to be sure of its spin.", "ωB97M-V": 8.9, "PBE0-D3(BJ)": 8.74, "r²SCAN-D4": 8.83, "B2GP-PLYP-D3(BJ)": 8.76}, {"member": "e⁻ + MoH3 → MoH2⁺ (rearranged) + H + 2 e⁻", "note": "MoH2⁺ has 1 new H–H contact at a bonding distance (0.77 Å). So this value isn't comparable with an intact ion's.", "ωB97M-V": 9.45, "PBE0-D3(BJ)": 9.45, "r²SCAN-D4": 9.76, "B2GP-PLYP-D3(BJ)": 9.33, "CCSD(T)": 9.43}], "agreement": {"margin": 0.05, "all methods": {"on_each_member's_sign": {"agree": 3, "disagree": 0}, "on_each_pair's_order": {"agree": 3, "disagree": 0}}, "PBE0-D3(BJ) against ωB97M-V": {"on_each_member's_sign": {"agree": 3, "disagree": 0}, "on_each_pair's_order": {"agree": 3, "disagree": 0}, "mean_difference": -0.0933, "mean_absolute_difference_as_percent_of_the_mean_size": 1.1, "mean_absolute_difference_in_changes_between_members_as_percent_of_their_mean_size": 13.2}, "r²SCAN-D4 against ωB97M-V": {"on_each_member's_sign": {"agree": 3, "disagree": 0}, "on_each_pair's_order": {"agree": 3, "disagree": 0}, "mean_difference": 0.08, "mean_absolute_difference_as_percent_of_the_mean_size": 1.4, "mean_absolute_difference_in_changes_between_members_as_percent_of_their_mean_size": 31.4}, "B2GP-PLYP-D3(BJ) against ωB97M-V": {"on_each_member's_sign": {"agree": 3, "disagree": 0}, "on_each_pair's_order": {"agree": 3, "disagree": 0}, "mean_difference": -0.0433, "mean_absolute_difference_as_percent_of_the_mean_size": 1.5, "mean_absolute_difference_in_changes_between_members_as_percent_of_their_mean_size": 22.3}}}, {"quantity": "the threshold at 0 K of dissociative attachment, with the electron on what remains, in eV", "methods_and_checks": ["A threshold is the least energy that an electron has to bring for the parts at rest, with no barrier or resonance calculated, and a negative one means that the step gives out energy. Single points in PySCF, in a triple-zeta basis with diffuse functions (quadruple zeta for CCSD(T)), on ωB97X-D3(BJ) structures, with a shared spin–orbit shift and, unless the value is vertical, zero-point energy. A member may never have been made. Each ion has the lowest form that any start reached. Other isomers weren't searched for, and may lie lower. Thresholds of attachment aren't checked against measurements."], "members": [{"member": "e⁻ + Mo(iPrCp)2H → Mo(iPrCp)2⁻ + H", "ωB97M-V": 2.11, "PBE0-D3(BJ)": 2.04, "r²SCAN-D4": 2.07, "B2GP-PLYP-D3(BJ)": 1.9}, {"member": "e⁻ + Mo(iPrCp)H2 → Mo(iPrCp)H⁻ + H", "note": "The methods disagree on the spin of Mo(iPrCp)H⁻: the doublet is lower in B2GP-PLYP-D3(BJ), by up to 0.04 eV. The relaxed Mo(iPrCp)H⁻ is taken as the sextet in every method. ", "ωB97M-V": 2.01, "PBE0-D3(BJ)": 1.9, "r²SCAN-D4": 1.85, "B2GP-PLYP-D3(BJ)": 1.97}, {"member": "e⁻ + MoH3 → MoH2⁻ + H", "ωB97M-V": 1.44, "PBE0-D3(BJ)": 1.34, "r²SCAN-D4": 1.47, "B2GP-PLYP-D3(BJ)": 1.44, "CCSD(T)": 1.34}], "agreement": {"margin": 0.05, "all methods": {"on_each_member's_sign": {"agree": 3, "disagree": 0}, "on_each_pair's_order": {"agree": 2, "disagree": 1}}, "PBE0-D3(BJ) against ωB97M-V": {"on_each_member's_sign": {"agree": 3, "disagree": 0}, "on_each_pair's_order": {"agree": 3, "disagree": 0}, "mean_difference": -0.0933, "mean_absolute_difference_as_percent_of_the_mean_size": 5.0, "mean_absolute_difference_in_changes_between_members_as_percent_of_their_mean_size": 6.0}, "r²SCAN-D4 against ωB97M-V": {"on_each_member's_sign": {"agree": 3, "disagree": 0}, "on_each_pair's_order": {"agree": 3, "disagree": 0}, "mean_difference": -0.0567, "mean_absolute_difference_as_percent_of_the_mean_size": 4.1, "mean_absolute_difference_in_changes_between_members_as_percent_of_their_mean_size": 28.4}, "B2GP-PLYP-D3(BJ) against ωB97M-V": {"on_each_member's_sign": {"agree": 3, "disagree": 0}, "on_each_pair's_order": {"agree": 2, "disagree": 1}, "mean_difference": -0.0833, "mean_absolute_difference_as_percent_of_the_mean_size": 4.5, "mean_absolute_difference_in_changes_between_members_as_percent_of_their_mean_size": 31.3}}}]}